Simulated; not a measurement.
{"formula": "CaNiAsH2", "space_group": "P6_3/mmc", "property": "relaxed structure and formation energy", "method": {"name": "r²SCAN", "program": "dft", "known_error": "On compounds other than oxides and halides in our tests, it missed measured formation enthalpies by 0.06 eV per atom and volumes by 1.6% on average. Its competing phases and elements may have used any of our builds. Put on one zero, their energies agreed within 0.13 meV per atom in nine of ten, but about one magnetic run in fifty ended in another state."}, "notes": ["A learned potential took the relaxation's first steps, and DFT finished it. No distortion of lower symmetry was looked for, except any that an order of spins or orbitals brings, so the crystal may be unstable against one.", "The hull is built from a list of measured and predicted phases of these elements, in the same method. Most of those were relaxed by a learned potential and then loosely by DFT, which in a few left the potential's cell as it was.", "In our tests the cohesive energies of 22 transition metals missed by 0.4 eV per atom on average, and a compound carries its elements' errors in proportion.", "The states at the Fermi level are averaged over about 0.1 eV.", "The formation energy leaves out zero-point energy, which matters with so much hydrogen.", "Our list of phases has no other structure of this formula, so none was compared."], "structure": {"cell": {"a": 4.085, "c": 8.261}, "sites": [["Ca", "2a", 0, 0, 0], ["Ni", "2c", "1/3", "2/3", 0.25], ["As", "2d", "1/3", "2/3", 0.75], ["H", "4f", "1/3", "2/3", 0.0627]], "relaxed_in": "r²SCAN", "before_relaxation": {"source": "a calculated one, made by putting other elements into a structure from the Materials Project or the Crystallography Open Database and relaxing it with the learned potential PET-OMat", "space_group": "P6_3/mmc", "cell": {"a": 4.103, "c": 8.399}, "sites": [["Ca", "2a", 0, 0, 0], ["Ni", "2c", "1/3", "2/3", 0.25], ["As", "2d", "1/3", "2/3", 0.75], ["H", "4f", "1/3", "2/3", 0.0644]]}}, "values": {"formation_energy_eV_per_atom": -0.618, "energy_above_hull_meV_per_atom": 0, "cohesive_energy_eV_per_atom": 3.47, "band_gap_eV": 0.0, "states_at_fermi_level_per_eV_per_atom": 0.2, "unenhanced_sommerfeld_coefficient_mJ_per_K2_per_mol_of_atoms": 0.48, "density_g_per_cm3": 4.89, "volume_Å3_per_atom": 11.94, "magnetic_order": "none", "dimensions_of_bonding": 3, "is_polar": false, "nearest_neighbours_Å": {"Ni–H": 1.55, "Ni–As": 2.36, "Ca–H": 2.41}, "neighbours": {"Ca": "6 H at 2.41 Å, 6 Ni at 3.13 Å and 6 As at 3.13 Å [distorted CaH₆As₆ icosahedron]", "Ni": "2 H at 1.55 Å (180° apart) and 3 As at 2.36 Å [NiH₂As₃ trigonal bipyramid]", "As": "3 Ni at 2.36 Å and 6 Ca at 3.13 Å", "H": "1 Ni at 1.55 Å and 3 Ca at 2.41 Å"}, "lowest_mixture_of_other_formulas": [{"formula": "CaNi2As2", "space_group": "I4/mmm", "share_of_atoms": 0.4, "formation_energy_eV_per_atom": -0.726, "structure_is_from": "the Materials Project"}, {"formula": "Ca2NiH6", "space_group": "I4/mmm", "share_of_atoms": 0.36, "formation_energy_eV_per_atom": -0.55, "structure_is_by_analogy": true}, {"formula": "H2", "share_of_atoms": 0.16}, {"formula": "CaAs", "space_group": "P-62m", "share_of_atoms": 0.08, "formation_energy_eV_per_atom": -1.288, "structure_is_from": "the Materials Project"}], "energy_above_that_mixture_meV_per_atom": -27}, "notes_on_the_results": {"notes": ["Through its 6 As and 6 H, Ca shares faces with 8 Ca and 6 Ni, and corners with 12 Ca and 6 Ni. Through its 3 As and 2 H, Ni shares faces with 6 Ca, and corners with 6 Ca and 6 Ni (Ni–As–Ni 120°).", "The formation energy is relative to fcc Ca, ferromagnetic fcc Ni, black As (not its usual form) and H₂ molecules.", "The relaxed crystal is itself among the listed phases, one from our own calculations.", "No lower state came from starting with parallel or opposed spins.", "Its electrons could fill whole bands, but these overlap the next by at least 1.79 eV."]}, "run_times": {"relaxation_and_ground_state": ["The learned potential PET-OMat, first guess at the structure, which DFT may not use (10 atoms): 9 s on 4 vCPUs (AMD EPYC).", "r²SCAN single point, 9 runs (10 atoms): from 6 s (405 k-points, light settings) to 14 s (405 k-points, spin-polarised, light settings) on 4 vCPUs (Intel Xeon), summing to 87 s.", "r²SCAN single point, 3 runs (20 atoms, spin-polarised, light settings): from 15 s to 20 s (both of those: 250 k-points) on 16 vCPUs (Intel Xeon), summing to 51 s.", "r²SCAN relaxation (10 atoms, 405 k-points, 5 steps): 17 s on 4 vCPUs (Intel Xeon).", "r²SCAN relaxation (10 atoms, 864 k-points, 6 steps): 11 s on 16 vCPUs (Intel Xeon).", "r²SCAN single point with band energies (10 atoms, 500 k-points, bands at 158 k-points): 7 s on 16 vCPUs (Intel Xeon).", "Together these used 26 vCPU-minutes."]}}